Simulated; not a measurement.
{"material": "amorphous Si₇₀La₂₁Al₉ oxynitride with 60% N", "family": "silicate glasses and oxynitrides", "design": {"base": "Si", "second": "Al", "second_percent": 9, "third": "La", "third_percent": 21, "fourth": null, "fourth_percent": 0, "nitrogen": 60}, "nominal_atomic_percent": {"Al": 3.71, "La": 8.67, "N": 35.24, "O": 23.49, "Si": 28.89}, "method": "One cell of this glass, which learned potentials quenched from the melt and DFT then relaxed. One cell's values scatter about the glass's. Springs kept the hot anions from pairing. So fast a quench leaves more disorder than a real glass has, and the composition may really crystallise or unmix. VASP then calculated the cells in r²SCAN+rVV10 at one k-point, without spin. A cell counts as relaxed if no force is over 0.15 eV/Å. A learned potential proposes how the ions follow a strain or a field, and directions in which it slides are pinned. That can leave one cell's modulus a fifth too high. The moduli are Voigt's averages, an upper bound. Neighbours are counted within 1.32 times the cation's usual distance to its three nearest anions, and their means are over the cations. The mean bond length averages each kind of bond's median. The formation energy is from the elements' crystals and molecules, whose runs had their own cutoff and k-meshes, with no correction. The electrons' responses are plain r²SCAN's. The spectrum is of independent electrons on a finer mesh, with the empty bands raised by HSE06's shift. Tauc's line is fitted where α is 30,000 to 200,000 per cm, and no gap is given where it ends well below the cells' lowest transitions. The index is at 633 nm, from ε∞ in a finite field, with that spectrum's dispersion.", "check_against_measurements": {"summary": "Against measurements on dense films and bulk glasses of oxides and oxynitrides, this method's mean error, and its root-mean-square error in a change, were: density 1% low and 5% (45 cases); Young's modulus 18% low and 21% (29 cases); index 1% high and 3% (34 cases); dielectric constant κ 3% low and 37% (76 cases); Tauc gap 13% low and 23% (31 cases, and 1 with no value). Over amorphous materials of all sorts, they were 1% high and 2% for 50 bond lengths, and 1% high and 13% for 53 coordination numbers. No formation energy or thermal conductivity was compared.", "properties": {"density": {"bar": "met", "least_change_taken_as_resolved": "12%"}, "Young's modulus": {"bar": "missed, with an error in a change of 21% (23% among films), against a bar of 11% and 64% for predicting no change", "least_change_taken_as_resolved": "26%"}, "refractive index": {"bar": "missed, with an error in a change of 4.1% among films, against a bar of 3.5% and 19% for predicting no change", "least_change_taken_as_resolved": "7%"}, "dielectric constant κ": {"bar": "missed, with an error in a change of 37% (45% among films), against a bar of 15% and 90% for predicting no change", "least_change_taken_as_resolved": "57%"}, "Tauc gap": {"bar": "missed, with an error in a change of 23%, against a bar of 9% and 39% for predicting no change", "least_change_taken_as_resolved": "26%"}, "mean bond length": {"bar": "missed, with an error in a change of 2.7% among films, against a bar of 2% and 22% for predicting no change", "least_change_taken_as_resolved": "4%"}, "mean coordination number": {"bar": "missed, with an error in a change of 13% (15% among films), against a bar of 10% and 69% for predicting no change", "least_change_taken_as_resolved": "17%"}}}, "atoms_in_the_cell": {"Al": 4, "La": 8, "N": 34, "O": 23, "Si": 28}, "density_g_per_cm3": 3.883, "youngs_modulus_gpa": 147.187, "mean_coordination": 4.45, "mean_bond_length_angstrom": 1.948, "formation_energy_ev_per_atom": -1.996, "static_dielectric_constant": 11.952, "refractive_index": 1.973, "tauc_gap_ev": 4.499, "bulk_modulus_gpa": 120.101, "shear_modulus_gpa": 56.796, "electronic_dielectric_constant": 3.784, "hse06_gap_between_levels_at_gamma_ev": 3.894, "failures": [], "structure_from_the_learned_potential": {"cubic_cell_side_angstrom": 10.686, "positions_angstrom": {"Al": [[6.525, 9.816, 0.847], [9.919, 1.477, 10.25], [3.187, 4.739, 6.759], [7.894, 5.182, 3.527]], "La": [[0.215, 6.082, 4.448], [9.755, 10.452, 5.78], [5.508, 5.116, 1.42], [3.272, 2.598, 9.504], [1.2, 6.037, 8.905], [1.89, 9.741, 8.68], [1.037, 0.379, 2.538], [3.473, 0.489, 5.7]], "N": [[6.464, 8.616, 5.053], [5.39, 2.746, 1.96], [9.532, 10.375, 9.858], [8.368, 3.749, 2.457], [7.599, 4.594, 8.089], [5.739, 7.975, 7.898], [1.22, 0.758, 5.097], [3.329, 6.899, 1.514], [4.396, 6.905, 5.737], [7.116, 9.146, 10.007], [9.039, 6.74, 2.632], [2.741, 9.557, 2.642], [8.188, 9.225, 7.416], [7.387, 0.92, 8.666], [5.715, 3.07, 9.603], [9.367, 6.466, 6.532], [0.722, 5.742, 1.822], [6.658, 6.186, 6.158], [4.707, 5.061, 7.856], [3.174, 1.207, 1.196], [1.062, 3.731, 4.484], [2.183, 7.309, 4.175], [8.46, 2.814, 10.169], [8.167, 4.211, 5.218], [6.053, 2.727, 6.873], [5.565, 6.931, 10.462], [10.296, 4.347, 8.543], [6.27, 5.935, 3.428], [2.093, 3.703, 7.78], [9.162, 5.13, 0.178], [7.204, 9.015, 2.384], [3.04, 4.149, 2.351], [10.058, 2.146, 1.372], [5.266, 0.072, 2.96]], "O": [[2.654, 8.974, 6.418], [1.078, 9.874, 0.283], [10.618, 8.244, 8.092], [10.527, 2.375, 6.639], [9.835, 1.814, 4.126], [9.424, 8.932, 4.228], [2.56, 4.855, 10.538], [0.573, 1.893, 9.163], [3.637, 4.197, 5.178], [6.153, 2.302, 4.357], [3.005, 7.943, 9.659], [2.108, 6.282, 6.674], [9.755, 9.415, 1.815], [10.215, 7.605, 0.122], [6.632, 0.869, 0.492], [8.143, 7.061, 8.914], [4.639, 9.367, 0.72], [7.905, 1.401, 5.987], [3.189, 2.114, 3.681], [7.77, 1.137, 2.81], [5.872, 10.539, 6.732], [4.748, 8.127, 3.375], [3.182, 0.766, 7.981]], "Si": [[6.631, 7.679, 9.376], [2.827, 7.492, 5.74], [6.179, 1.589, 2.879], [2.29, 5.413, 1.37], [6.543, 8.989, 6.725], [6.732, 1.188, 7.166], [10.28, 9.25, 0.262], [8.76, 8.469, 2.808], [5.985, 3.927, 8.15], [5.306, 6.485, 7.123], [9.131, 7.664, 7.706], [8.997, 2.185, 2.785], [8.079, 10.071, 9.02], [9.969, 6.324, 1.2], [3.902, 10.455, 1.821], [5.855, 6.867, 4.771], [9.096, 3.606, 0.937], [6.908, 1.94, 9.997], [3.138, 7.935, 2.937], [8.061, 5.368, 6.539], [4.111, 7.72, 0.135], [0.539, 3.09, 7.967], [3.755, 2.524, 2.134], [0.479, 2.297, 5.114], [5.986, 9.227, 3.522], [7.143, 2.876, 5.489], [2.674, 3.695, 4.021], [8.814, 4.374, 9.265]]}}, "structure_relaxed_by_dft": {"cubic_cell_side_angstrom": 10.682, "positions_angstrom": {"Al": [[6.524, 9.816, 0.853], [9.94, 1.473, 10.248], [3.187, 4.752, 6.758], [7.896, 5.187, 3.521]], "La": [[0.193, 6.088, 4.455], [9.755, 10.437, 5.783], [5.496, 5.108, 1.429], [3.274, 2.608, 9.497], [1.206, 6.052, 8.921], [1.914, 9.743, 8.684], [1.023, 0.377, 2.532], [3.473, 0.482, 5.687]], "N": [[6.459, 8.612, 5.057], [5.38, 2.739, 1.955], [9.53, 10.377, 9.85], [8.376, 3.747, 2.461], [7.596, 4.602, 8.084], [5.755, 7.968, 7.893], [1.212, 0.763, 5.113], [3.333, 6.892, 1.521], [4.388, 6.9, 5.742], [7.12, 9.145, 10.011], [9.033, 6.728, 2.633], [2.744, 9.554, 2.654], [8.183, 9.229, 7.415], [7.368, 0.918, 8.663], [5.722, 3.076, 9.606], [9.355, 6.48, 6.517], [0.72, 5.722, 1.812], [6.639, 6.157, 6.138], [4.702, 5.066, 7.864], [3.162, 1.198, 1.198], [1.05, 3.731, 4.473], [2.177, 7.296, 4.174], [8.466, 2.815, 10.158], [8.17, 4.214, 5.212], [6.047, 2.732, 6.867], [5.57, 6.925, 10.462], [10.301, 4.361, 8.548], [6.269, 5.937, 3.417], [2.095, 3.705, 7.766], [9.144, 5.132, 0.185], [7.198, 8.992, 2.381], [3.035, 4.14, 2.35], [10.054, 2.137, 1.369], [5.271, 0.064, 2.949]], "O": [[2.638, 8.97, 6.413], [1.08, 9.877, 0.28], [10.623, 8.262, 8.084], [10.505, 2.4, 6.636], [9.833, 1.805, 4.127], [9.438, 8.915, 4.223], [2.584, 4.865, 10.534], [0.588, 1.894, 9.15], [3.632, 4.201, 5.179], [6.167, 2.304, 4.339], [2.997, 7.922, 9.664], [2.097, 6.287, 6.678], [9.745, 9.406, 1.805], [10.224, 7.597, 0.116], [6.638, 0.869, 0.498], [8.155, 7.063, 8.91], [4.632, 9.356, 0.714], [7.902, 1.395, 5.985], [3.186, 2.108, 3.69], [7.774, 1.13, 2.803], [5.86, 10.54, 6.725], [4.739, 8.117, 3.403], [3.197, 0.773, 7.979]], "Si": [[6.636, 7.679, 9.38], [2.82, 7.486, 5.736], [6.182, 1.584, 2.863], [2.292, 5.408, 1.375], [6.541, 8.993, 6.722], [6.723, 1.192, 7.162], [10.274, 9.246, 0.252], [8.756, 8.456, 2.804], [5.984, 3.931, 8.149], [5.306, 6.484, 7.125], [9.13, 7.677, 7.695], [9.001, 2.183, 2.783], [8.076, 10.074, 9.019], [9.965, 6.317, 1.201], [3.895, 10.448, 1.825], [5.838, 6.859, 4.76], [9.093, 3.602, 0.935], [6.912, 1.941, 9.995], [3.132, 7.931, 2.938], [8.057, 5.369, 6.534], [4.114, 7.708, 0.142], [0.539, 3.102, 7.962], [3.749, 2.512, 2.14], [0.47, 2.302, 5.117], [5.987, 9.215, 3.523], [7.14, 2.881, 5.483], [2.664, 3.694, 4.022], [8.812, 4.383, 9.26]]}}, "run_times": ["melt and quench on the learned potential PET-MAD-S 1.6 (with VASP's single points, to correct its pressure), 6 runs (97 to 104 atoms): 5,345 to 9,428 s each on 4 vCPUs (AMD EPYC, Intel Xeon).", "r²SCAN+rVV10 relaxation in VASP, 6 runs (97 to 104 atoms): 480 to 593 s each on 16 vCPUs (AMD EPYC, Intel Xeon).", "r²SCAN response to a field in VASP, 4 runs (97 to 104 atoms): 949 to 1,945 s each on 16 vCPUs (AMD EPYC, Intel Xeon).", "r²SCAN+rVV10 force constants in VASP, 4 runs (97 to 104 atoms): 498 to 969 s each on 16 vCPUs (AMD EPYC, Intel Xeon).", "r²SCAN+rVV10 elastic constants in VASP, 6 runs (97 to 104 atoms): 885 to 2,642 s each on 16 vCPUs (AMD EPYC, Intel Xeon).", "HSE06 levels in VASP, 4 runs (97 to 104 atoms): 226 to 318 s each on 16 vCPUs (AMD EPYC).", "r²SCAN optical spectrum in VASP, 4 runs (97 to 104 atoms): 563 to 1,100 s each on 16 vCPUs (AMD EPYC, Intel Xeon)."]}